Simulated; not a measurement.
{"formula": "In3AsTe3", "space_group": "Cm", "property": "a calculation that gave no result", "of": {"calculation": "a switching path"}, "method": {"name": "a switching path, for the crystal as relaxed in r²SCAN+rVV10", "program": "The DFT code for the ground state"}, "notes": ["The remaining notes are on the crystal's structure and ground state.", "The ground state's two gaps alone don't show whether spin–orbit coupling has inverted the bands."], "caution": "The crystal's structure or ground state is in some doubt; see the notes after the results.", "structure": {"cell": {"a": 14.467, "b": 4.343, "c": 7.574, "beta": 99.51}, "sites": [["In", "2a", 0, 0, 0], ["In", "2a", 0.2426, 0, 0.774], ["In", "2a", 0.4942, 0, 0.5207], ["As", "2a", 0.4293, 0, 0.8245], ["Te", "2a", 0.1902, 0, 0.1027], ["Te", "2a", 0.6894, 0, 0.5347], ["Te", "2a", 0.9116, 0, 0.3126]], "relaxed_in": "r²SCAN+rVV10", "starting_structure": "a calculated one, made by putting other elements into a structure from the Materials Project or the Crystallography Open Database and relaxing it with the learned potential PET-OMat"}, "ground_state": {"method": "r²SCAN+rVV10", "program": "dft", "energy_above_hull_meV_per_atom": 9, "magnetic_order": "none"}, "notes_on_the_results": {"notes": ["The polarisation would be the change from a reference, a non-polar structure halfway to the reversed crystal, and each one that DFT was given couldn't be relaxed, or changed too far as it relaxed. The search found only far references, which take a large shear, or a shift of over 1.2 Å for some atom or 0.56 Å as a root mean square. A real crystal may well not switch by so long a route. Of five far references that were found, DFT was given only the nearest two. In r²SCAN+rVV10 the crystal's own gap is only 0.11 eV, under our limit of 0.15 eV, below which a Berry phase may not be converged.", "The remaining notes are on the crystal's structure and ground state.", "In r²SCAN+rVV10, a gap as narrow as this crystal's is often half the real one, or less."]}, "run_times": {"this_calculation": ["The learned potential PET-OMat, screening of polarisation-switching paths (7 atoms, 5 paths): 27 s on 4 vCPUs (Intel Xeon).", "r²SCAN+rVV10 relaxation, 6 runs (7 atoms): from 21 s (84 k-points, 16 steps) to 35 s (420 k-points, 7 steps) on 16 vCPUs (AMD EPYC), summing to 2.8 min.", "r²SCAN+rVV10 single point (7 atoms, 480 k-points): 19 s on 16 vCPUs (AMD EPYC).", "Together these used 51 vCPU-minutes."]}}